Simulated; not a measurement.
{"formula": "NbON", "space_group": "P2_1/c", "property": "point defect", "of": {"defect": "interstitial O"}, "method": {"name": "r²SCAN supercell at one k-point, searched from several starting structures in PBEsol, corrected for its size, and set against HSE06's band edges", "program": "VASP 6.6.1, with our DFT code for the band edges and the permittivity, and pydefect 0.10.1 for the correction", "known_error": "This sort of defect wasn't checked systematically, but donors' levels deeper than 0.1 eV were 0.4 eV from measured ones on average, and anion vacancies' 0.6 eV; formation energies were 0.5 eV off for Schottky and Frenkel pairs, nearly all in halides, and a like calculation of neutral oxygen vacancies was 0.8 eV off."}, "notes": ["Charges from +4 to −2 were calculated, in a supercell of 96 atoms whose images lie 10.4 Å apart. There, at one mean-value k-point, away from Γ, VASP relaxed 23 defect structures with PBEsol, and then, with r²SCAN, the best at each charge that the defect held. A relaxation stops, often at its first step in the second functional, once it is predicted to gain under 4 meV more in the first or 8 meV in the second, and that gain is counted. One that runs out of steps may have up to 50 meV left. The size correction (after Kumagai and Oba) uses a static permittivity of 22 to 40 by axis.", "The remaining notes are on the crystal's structure and ground state.", "The gap in r²SCAN is typically 20 to 30% too narrow, by our tests."], "caution": "Some of these results are doubtful; see the notes after them.", "structure": {"cell": {"a": 4.982, "b": 5.04, "c": 5.197, "beta": 99.72}, "sites": [["Nb", "4e", 0.2074, 0.0483, 0.2804], ["O", "4e", 0.4394, 0.1782, 0.6503], ["N", "4e", 0.0547, 0.7451, 0.5253]], "relaxed_in": "r²SCAN", "starting_structure": "a measured one from the Crystallography Open Database"}, "values": {"host_band_gap_eV": 2.76, "stable_charges": null, "transition_levels": [{"charges": "+4/+3", "above_valence_band_eV": 0.87, "below_conduction_band_eV": 1.89}, {"charges": "+3/+2", "above_valence_band_eV": 0.92, "below_conduction_band_eV": 1.84}, {"charges": "+2/+1", "above_valence_band_eV": 1.05, "below_conduction_band_eV": 1.71}, {"charges": "+1/0", "above_valence_band_eV": null, "below_conduction_band_eV": null}, {"charges": "0/-2", "above_valence_band_eV": null, "below_conduction_band_eV": null}], "growth_for_these_energies": {"chemical_potentials_from_elements_at_0_K_eV": {"O": -3.3}, "in_equilibrium_with": ["solid Nb₅N₆ from the Materials Project", "solid Nb₁₂O₂₉ from the Materials Project"]}, "unpaired_electrons": {"+4": 0, "+3": 1, "+2": 0, "+1": 1, "0": 0, "-2": 0}, "capture_of_a_carrier": {"charge_before": 2, "captures": "electron", "zero_phonon_line_eV": 1.71, "relaxation_energy_eV": 0.56, "mean_phonon_energy_meV": 63, "huang_rhys_factor": 9.0, "classical_barrier_to_nonradiative_capture_eV": 0.59, "emission_peak_if_radiative_eV": 1.15, "emission_width_at_300_K_eV": 0.48}}, "ground_state": {"method": "r²SCAN", "program": "our DFT code", "energy_above_hull_meV_per_atom": 0, "magnetic_order": "none"}, "notes_on_the_results": {"notes": ["Aligned by the mean electrostatic potential, HSE06's valence-band top lies 0.52 eV below r²SCAN's, and its conduction-band bottom 0.29 eV above r²SCAN's, whose gap is 1.95 eV with the supercell's settings. Unless it is said below, a deep level stays put while those edges move, so its depth changes by that edge's shift.", "At a charge of −2, it has 3 Nb at 2.04 to 2.17 Å, 3 N at 2.16 to 2.47 Å and 2 O at 2.25 to 2.33 Å. At a charge of +1, with one unpaired electron and 46% of the atoms' spin on one N, it has 4 Nb at 2.12 to 2.29 Å and 3 N at 2.24 to 2.57 Å, and one N atom has moved 2.1 Å away from it. At a charge of +2, it has 4 Nb at 2.17 to 2.25 Å, 5 N at 2.18 to 2.64 Å and 1 O at 2.55 Å, and one N atom has moved 2.2 Å away from it. At a charge of +3, with one unpaired electron and 65% of the atoms' spin on two N and one Nb, it has 4 Nb at 2.14 to 2.27 Å, 3 N at 2.32 to 2.59 Å and 1 O at 2.54 Å, and one N atom has moved 2.3 Å away from it. At a charge of +4, it has 4 Nb at 2.10 to 2.32 Å, 1 N at 2.37 Å and 1 O at 2.53 Å, and one N atom has moved 2.4 Å away from it.", "At a charge of 0 it or the atoms near it can rearrange, but the best such structure that was found misses being stable by 0.49 eV where it comes nearest: it has 1 N at 1.40 Å.", "By these energies the crystal can't form from N₂ and O₂ at 1000 K and 1 bar (−1.03 eV for N and −1.10 eV for O), so the growth that needs the least of those gases is taken, whether or not it is the best. From its element at 0 K, whatever else that would form, it costs 3.30 eV less.", "At a charge of +2 the defect can capture an electron from the conduction-band bottom, which frees 1.71 eV. The atoms then move, by 1.7 amu^½ Å in mass-weighted distance, and give 0.56 eV to phonons, so the emission peaks at 1.15 eV. Of that relaxation, 0.11 eV is the correction for the cell's size, mostly for the ions' polarisation beyond it. The motion and its forces are only those within the cell. By the forces that set off that motion, the phonons' mean energy is 63 meV, and so the Huang–Rhys factor is 9.0. That makes the band 0.44 eV wide at half its height in the cold, and 0.48 eV at 300 K. The two states' parabolas cross 0.59 eV up, which is the classical barrier to capture without light. Any error in HSE06's gap passes into these energies. Stiff modes rule the phonons' mean energy, so the Huang–Rhys factor is a lower bound. In our tests in GaN, this method's emission peaks were 0.15 to 0.9 eV too low.", "The closed shell at a charge of 0 came out unstable beside a stable open one, from whose structure it wasn't started. So a lower form or spin of it may have been missed, and its energy and levels aren't settled.", "These numbers aren't settled, and are only for information. The charges that came out stable are +4, +3, +2, +1 and −2. With the Fermi level at the valence-band top, the formation energy came out at 4.70 eV at a charge of 0. Counted from the valence-band top, the runs put the level (+1/−2) at 2.03 eV.", "With the Fermi level less than 0.17 eV above the valence-band top its energy is below zero, so it would form until it had pushed the Fermi level back.", "The charges +3 and +2 are stable by 0.07 eV at most, which is within this method's error, so they may not all be stable. Each charge's spin was chosen at a k-point that splits degenerate levels, and in PBEsol unless another came close there, so a higher one may be the true one. Only its likeliest places were calculated, so a lower one may have been missed. At a charge of +1, +2, +3 and +4 it has pushed one N so far that it may have taken that atom's site, and left that atom as the interstitial. The two may then cost less apart. Only the nearest neighbours are listed, so longer bonds may be left out. In such a compound of Nb, HSE06's gap may be too wide as well as too narrow, and the levels' depths err with it. The edges' error also passes into the formation energies of charged states, and of those with a shallow or localised carrier."]}, "run_times": {"this_property": ["Our DFT code, r²SCAN single point (12 atoms, 80 k-points): 10 s on 4 vCPUs (Intel Xeon Platinum 8488C).", "Our DFT code, HSE06 single point with band energies (12 atoms, 80 k-points, bands at 5 k-points): 65 s on 16 vCPUs (AMD EPYC).", "Our DFT code, r²SCAN single point with band energies (12 atoms, 160 k-points, bands at 4 k-points): 11 s on 4 vCPUs (AMD EPYC).", "Our DFT code, r²SCAN DFPT Γ-point phonons, permittivity and Born charges with their ground state (12 atoms, 120 k-points, further k-points of its own for the field's response): 26 s on 16 vCPUs (AMD EPYC).", "pydefect, finite-size charge corrections, 26 runs: 2 to 3 s each on 4 vCPUs, summing to 63 s.", "Its runs, timed or not, include those on the perfect crystal, and any on an element, but not those behind its hull of competing phases."]}}